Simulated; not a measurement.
{"formula": "Tl3BSe2S", "space_group": "P2_1/m", "property": "electric field gradients and quadrupole couplings", "method": {"name": "r²SCAN+rVV10", "program": "dft", "known_error": "In our tests on 74 crystals, 83 quadrupole couplings of various elements lay typically 10% from the measured ones, and within 25% four times in five, though small ones can be far off."}, "notes": ["The gradients are for atoms at rest. Vzz is the tensor's principal value of largest size. A coupling is the size of eQVzz/h, for the isotope's tabulated quadrupole moment Q (Stone, IAEA, INDC(NDS)-0833, 2021). A site's number counts its element's sites in the structure's order.", "Spin–orbit coupling is left out, which can move the gradients at and beside Tl. In our tests it moved some heavy elements' by next to nothing, and Bi's in Bi₂Se₃ by over half.", "We haven't compared a gradient at Tl1 and Tl2 with measurement, so the known error doesn't cover it.", "The remaining notes are on the crystal's structure and ground state.", "Without spin–orbit coupling, a narrow gap in r²SCAN+rVV10 of a compound of Sb, Te, Hg or Tl can be too wide as well as too narrow.", "With spin–orbit coupling a gap in r²SCAN+rVV10 is usually too narrow, so it needn't be nearer the real one than the gap without."], "caution": "Some of these results are doubtful; see the notes after them.", "values": {"sites": {"Tl1": {"Vzz_1e21_V_per_m2": 15.2, "asymmetry": 0.89}, "Tl2": {"Vzz_1e21_V_per_m2": -9.63, "asymmetry": 0.74}, "B": {"Vzz_1e21_V_per_m2": 2.27, "asymmetry": 0.27, "Vzz_axis": "at 89° to its shortest bond (to S)", "isotope": "11B", "quadrupole_coupling_size_MHz": 2.23, "highest_NQR_line_MHz": 1.13}, "Se": {"Vzz_1e21_V_per_m2": 13.9, "asymmetry": 0.32}, "S": {"Vzz_1e21_V_per_m2": -6.15, "asymmetry": 0.61, "isotope": "33S", "quadrupole_coupling_size_MHz": 10.3, "highest_NQR_line_MHz": 5.47}}}, "structure": {"cell": {"a": 5.501, "b": 9.989, "c": 6.789, "beta": 97.19}, "sites": [["Tl", "2e", 0.1947, 0.25, 0.0266], ["Tl", "4f", 0.2657, 0.5548, 0.6668], ["B", "2e", 0.598, 0.25, 0.7334], ["Se", "4f", 0.2446, 0.5814, 0.1695], ["S", "2e", 0.3187, 0.25, 0.5657]], "relaxed_in": "r²SCAN+rVV10", "starting_structure": "a calculated one, made by putting other elements into a structure from the Materials Project or the Crystallography Open Database and relaxing it with the learned potential PET-OMat"}, "ground_state": {"method": "r²SCAN+rVV10", "program": "dft", "energy_above_hull_meV_per_atom": 20, "magnetic_order": "none"}, "notes_on_the_results": {"notes": ["By Löwdin's projections, B's p orbital along the axis of Vzz holds 0.63 electrons, and the two across it 0.84 each on average. These counts move charge from anions to cations, so they compare only between sites with like neighbours, and to about 0.03 electron. In our tests such counts followed large changes of a gradient, but not always those of about 10%.", "Where the asymmetry is near 1, Vzz's sign and axis say little.", "The remaining notes are on the crystal's structure and ground state.", "The crystal's relaxation moved far from the starting structure."]}, "run_times": {"this_property": ["r²SCAN+rVV10 single point with electric field gradients (14 atoms, 108 k-points): 21 s on 16 vCPUs (Intel Xeon).", "r²SCAN+rVV10 single point (14 atoms, 108 k-points): 14 s on 16 vCPUs (Intel Xeon).", "Together these used 9.3 vCPU-minutes."]}}